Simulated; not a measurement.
{"formula": "Sr2Au3Al4Sn", "space_group": "P-4m2", "property": "plasma frequency and Fermi velocity", "method": {"name": "r²SCAN", "program": "The DFT code and BoltzTraP2 26.3.1", "known_error": "In our tests on 28 metals, its plasma frequencies missed the measured ones by 13% in the median and were mostly too high, most of all in the magnets Fe and FeSn, at 1.7 and 2.6 times the measured."}, "notes": ["BoltzTraP2 interpolated the bands from 594 irreducible k-points. The sums over the Fermi surface are at 300 K, without spin–orbit coupling. The plasma frequency is Drude's, unscreened. All electrons are taken to have one mean free path λ, which isn't calculated. Correlations that make electrons heavier are left out."], "structure": {"cell": {"a": 4.478, "c": 10.937}, "sites": [["Sr", "2g", 0, 0.5, 0.2563], ["Au", "1a", 0, 0, 0], ["Au", "2g", 0, 0.5, 0.6229], ["Al", "1c", 0.5, 0.5, 0.5], ["Al", "1d", 0, 0, 0.5], ["Al", "2g", 0, 0.5, 0.8537], ["Sn", "1b", 0.5, 0.5, 0]], "relaxed_in": "r²SCAN", "starting_structure": "a calculated one from the Alexandria database"}, "values": {"plasma_frequency_eV": 4.89, "rms_fermi_velocity_1e5_m_per_s": 7.2, "resistivity_times_mean_free_path_1e-16_ohm_m2": 15.3, "lowest_plasma_frequency_eV": 3.57, "highest_plasma_frequency_eV": 5.43, "resistivity_times_mean_free_path_along_best_axis_1e-16_ohm_m2": 12.5, "resistivity_times_mean_free_path_along_worst_axis_1e-16_ohm_m2": 27.8}, "ground_state": {"method": "r²SCAN", "program": "dft", "energy_above_hull_meV_per_atom": 42, "magnetic_order": "none"}, "notes_on_the_results": {"notes": ["The plasma frequency is 5.43 eV in the ab plane and 3.57 along c, with a root mean square of 4.89. On their own k-mesh, these sums have 0.39 states per eV and atom at the Fermi level.", "The resistivity times λ is 12.5 × 10⁻¹⁶ Ω m² in the ab plane and 27.8 along c, with a harmonic mean of 15.3."]}, "run_times": {"this_property": ["r²SCAN single point with band energies (10 atoms, 196 k-points, bands at 50 k-points): 25 s on 4 vCPUs (AMD EPYC).", "r²SCAN single point with band energies, 6 runs (10 atoms, 196 k-points): from 14 s (bands at 105 k-points) to 22 s (bands at 594 k-points) on 16 vCPUs (AMD EPYC), summing to 1.9 min.", "BoltzTraP2, band interpolation and Boltzmann transport, 4 runs (10 atoms, 6 bands): from 5 s (50 irreducible k-points) to 8 s (594 irreducible k-points) on 4 vCPUs (AMD EPYC), summing to 25 s.", "Together these used 34 vCPU-minutes."]}}